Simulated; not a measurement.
{"formula": "Y6ZnAl5", "space_group": "Cmmm", "property": "electric field gradients and quadrupole couplings", "method": {"name": "r²SCAN", "program": "dft", "known_error": "In our tests on 74 crystals, 83 quadrupole couplings of various elements lay typically 10% from the measured ones, and within 25% four times in five, though small ones can be far off."}, "notes": ["The gradients are for atoms at rest. Vzz is the tensor's principal value of largest size. A coupling is the size of eQVzz/h, for the isotope's tabulated quadrupole moment Q (Stone, IAEA, INDC(NDS)-0833, 2021). A site's number counts its element's sites in the structure's order."], "caution": "Some of these results are doubtful; see the notes after them.", "values": {"sites": {"Y1": {"Vzz_1e21_V_per_m2": 0.37, "asymmetry": 0.67}, "Y2": {"Vzz_1e21_V_per_m2": -0.12, "asymmetry": 0.6}, "Zn": {"Vzz_1e21_V_per_m2": 0.19, "asymmetry": 0.27, "isotope": "67Zn", "quadrupole_coupling_size_MHz": 0.575, "highest_NQR_line_MHz": 0.17}, "Al1": {"Vzz_1e21_V_per_m2": -0.82, "asymmetry": 0.23, "Vzz_axis": "along c", "isotope": "27Al", "quadrupole_coupling_size_MHz": 2.91, "highest_NQR_line_MHz": 0.865}, "Al2": {"Vzz_1e21_V_per_m2": 0.48, "asymmetry": 0.23, "Vzz_axis": "along c", "isotope": "27Al", "quadrupole_coupling_size_MHz": 1.71, "highest_NQR_line_MHz": 0.508}, "Al3": {"Vzz_1e21_V_per_m2": 0.1, "asymmetry": 0.84, "Vzz_axis": "along b", "isotope": "27Al", "quadrupole_coupling_size_MHz": 0.354, "highest_NQR_line_MHz": 0.096}}}, "structure": {"cell": {"a": 5.089, "b": 15.275, "c": 7.188}, "sites": [["Y", "4k", 0, 0, 0.2466], ["Y", "8n", 0, 0.335, 0.2483], ["Zn", "2b", 0.5, 0, 0], ["Al", "2c", 0.5, 0, 0.5], ["Al", "4i", 0, 0.1665, 0], ["Al", "4j", 0, 0.1675, 0.5]], "relaxed_in": "r²SCAN", "starting_structure": "a calculated one from the Alexandria database"}, "ground_state": {"method": "r²SCAN", "program": "dft", "energy_above_hull_meV_per_atom": 23, "magnetic_order": "none"}, "notes_on_the_results": {"notes": ["At Al3, a coarser mesh of k-points changes the gradient by 9%.", "By Löwdin's projections, Al1's p orbital along the axis of Vzz holds 0.91 electrons, and the two across it 0.77 each on average; Al2's p orbital along the axis of Vzz holds 0.77 electrons, and the two across it 0.84 each on average; Al3's p orbital along the axis of Vzz holds 0.78 electrons, and the two across it 0.78 each on average. These counts move charge from anions to cations, so they compare only between sites with like neighbours, and to about 0.03 electron. In our tests an imbalance of under 0.2 electron followed the gradient poorly.", "At Y1, Y2 and Zn, a coarser mesh of k-points may change the gradient by up to a quarter, or by 0.04 × 10²¹ V/m² where it is small.", "Where the asymmetry is near 1, Vzz's sign and axis say little."]}, "run_times": {"this_property": ["r²SCAN single point with electric field gradients, 2 runs (12 atoms): 8 s (320 k-points) and 12 s (648 k-points) on 16 vCPUs (AMD EPYC).", "r²SCAN single point (12 atoms, 320 k-points): 9 s on 16 vCPUs (AMD EPYC).", "Together these used 7.7 vCPU-minutes."]}}